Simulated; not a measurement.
{"formula": "Zn7P10", "space_group": "Fdd2", "property": "band gap", "method": {"name": "HSE06, without phonons or spin–orbit coupling, but for the values that name the coupling", "program": "dft", "known_error": "In our tests on 150 semiconductors to which it gave 1 to 4 eV, HSE06 missed the measured gap by 0.3 eV on average, and was up to about 1 eV too narrow in ionic ones."}, "notes": ["HSE06's band edges were sought on its k-mesh, at points where the ground state's bands lie at or near their edges, and where its own levels pointed to a narrower gap. So a place that symmetry doesn't fix is usually taken from those bands, and is only rough.", "Coordinates of k are in the reciprocal axes of the conventional cell."], "values": {"band_gap_eV": 2.11, "gap_type": "indirect", "valence_top_at": "near k = (0, 0, 0.41)", "conduction_bottom_at": "near k = (1, 1, 0.08)", "least_direct_gap_eV": 2.3, "least_direct_gap_at": "Γ", "band_gap_with_spin_orbit_eV": 2.11}, "structure": {"cell": {"a": 21.507, "b": 26.074, "c": 4.36}, "sites": [["Zn", "8a", 0, 0, 0], ["Zn", "16b", 0.0002, 0.2019, 0.4709], ["Zn", "16b", 0.1117, 0.2896, 0.6666], ["Zn", "16b", 0.1204, 0.4226, 0.2698], ["P", "16b", 0.036, 0.1376, 0.821], ["P", "16b", 0.0416, 0.0611, 0.6375], ["P", "16b", 0.0439, 0.4402, 0.8615], ["P", "16b", 0.0497, 0.3696, 0.5967], ["P", "16b", 0.0798, 0.2482, 0.2149]], "relaxed_in": "r²SCAN", "starting_structure": "a calculated one from the Materials Cloud three-dimensional crystals database, as copied in the data set Massive Atomic Diversity"}, "ground_state": {"method": "r²SCAN", "program": "dft", "energy_above_hull_meV_per_atom": 71, "band_gap_eV": 1.68, "magnetic_order": "none"}, "notes_on_the_results": {"notes": ["Spin–orbit coupling doesn't change the gap in r²SCAN on this structure, and so is taken not to change HSE06's."]}, "run_times": {"this_property": ["HSE06 single point with band energies (34 atoms, 24 k-points, bands at 4 k-points): 89 s on 32 vCPUs (AMD EPYC).", "r²SCAN+SOC single point with band energies (34 atoms, 24 k-points, with a search for the band edges over many further k-points): 3.0 min on 16 vCPUs (AMD EPYC).", "Together these used 95 vCPU-minutes.", "Of these, the runs added for a study of the band edges with spin–orbit coupling (methods run: r²SCAN+SOC) used 48 vCPU-minutes.", "A calculation may also rest on runs that weren't added for it."]}}